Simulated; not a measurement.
{"formula": "C11H14Cl2O", "space_group": "P2_1", "property": "electric field gradients and quadrupole couplings", "method": {"name": "r²SCAN+rVV10", "program": "dft", "known_error": "In our tests on 74 crystals, 83 quadrupole couplings of various elements lay typically 10% from the measured ones, and within 25% four times in five, though small ones can be far off."}, "notes": ["The gradients are for atoms at rest. Vzz is the tensor's principal value of largest size. A coupling is the size of eQVzz/h, for the isotope's tabulated quadrupole moment Q (Stone, IAEA, INDC(NDS)-0833, 2021). A site's number counts its element's sites in the structure's order.", "Our tests had no ²H. Where water or a CH₃, NH₃ or NH₄ group turns, a measured coupling is an average, and can be far smaller.", "The remaining notes are on the crystal's structure and ground state.", "In a crystal of molecules, the gap in r²SCAN+rVV10 was typically 35 to 45% narrower than by G₀W₀ in our tests."], "structure": {"cell": {"a": 6.456, "b": 8.306, "c": 10.145, "beta": 102.48}, "sites": [["C", "2a", -0.0158, 0, 0.0562], ["C", "2a", 0.0391, 0.4819, 0.7978], ["C", "2a", 0.1194, 0.3127, 0.7785], ["C", "2a", 0.1443, 0.078, 0.4417], ["C", "2a", 0.1639, 0.0253, 0.3028], ["C", "2a", 0.2203, 0.4648, 0.0444], ["C", "2a", 0.1908, 0.2015, 0.3458], ["C", "2a", 0.3123, 0.2749, 0.8832], ["C", "2a", 0.3653, 0.3469, 1.005], ["C", "2a", 0.3584, 0.9325, 0.2882], ["C", "2a", 0.4333, 0.8101, 0.8954], ["H", "2a", -0.0033, 0.2219, 0.7827], ["H", "2a", 0.0405, 0.1194, 0.0351], ["H", "2a", 0.0645, 0.2853, 0.3047], ["H", "2a", 0.102, 0.9132, 0.0359], ["H", "2a", 0.1625, 0.5655, 0.7822], ["H", "2a", 0.1554, 0.3003, 0.6786], ["H", "2a", 0.3343, 0.8027, 0.2938], ["H", "2a", 0.3487, 0.2531, 0.368], ["H", "2a", 0.3359, 0.7285, 0.9403], ["H", "2a", 0.3952, 0.9591, 0.1904], ["H", "2a", 0.4189, 0.1845, 0.8574], ["H", "2a", 0.3422, 0.9194, 0.8631], ["H", "2a", 0.4965, 0.9652, 0.3657], ["H", "2a", 0.5361, 0.2552, 0.1965], ["O", "2a", 0.2609, 0.5296, 0.1558], ["Cl", "2a", 0.1064, 0.5815, 0.5137], ["Cl", "2a", 0.3469, 0.0282, 0.5831]], "relaxed_in": "r²SCAN+rVV10", "starting_structure": "a measured one from the Crystallography Open Database"}, "values": {"sites": {"C1": {"Vzz_1e21_V_per_m2": -0.47, "asymmetry": 0.41}, "C2": {"Vzz_1e21_V_per_m2": -0.78, "asymmetry": 0.6}, "C3": {"Vzz_1e21_V_per_m2": 0.71, "asymmetry": 0.75}, "C4": {"Vzz_1e21_V_per_m2": -5.82, "asymmetry": 0.37}, "C5": {"Vzz_1e21_V_per_m2": 1.71, "asymmetry": 0.14}, "C6": {"Vzz_1e21_V_per_m2": 4.91, "asymmetry": 0.18}, "C7": {"Vzz_1e21_V_per_m2": 1.89, "asymmetry": 0.2}, "C8": {"Vzz_1e21_V_per_m2": 4.28, "asymmetry": 0.2}, "C9": {"Vzz_1e21_V_per_m2": 2.16, "asymmetry": 0.7}, "C10": {"Vzz_1e21_V_per_m2": 1.06, "asymmetry": 0.36}, "C11": {"Vzz_1e21_V_per_m2": 0.69, "asymmetry": 0.29}, "H1": {"Vzz_1e21_V_per_m2": 2.54, "asymmetry": 0.03, "isotope": "2H", "quadrupole_coupling_size_MHz": 0.176, "highest_NQR_line_MHz": 0.133}, "H2": {"Vzz_1e21_V_per_m2": 2.74, "asymmetry": 0.02, "isotope": "2H", "quadrupole_coupling_size_MHz": 0.19, "highest_NQR_line_MHz": 0.143}, "H3": {"Vzz_1e21_V_per_m2": 2.88, "asymmetry": 0.05, "isotope": "2H", "quadrupole_coupling_size_MHz": 0.199, "highest_NQR_line_MHz": 0.152}, "H4": {"Vzz_1e21_V_per_m2": 2.69, "asymmetry": 0.02, "isotope": "2H", "quadrupole_coupling_size_MHz": 0.186, "highest_NQR_line_MHz": 0.14}, "H5": {"Vzz_1e21_V_per_m2": 2.65, "asymmetry": 0.03, "isotope": "2H", "quadrupole_coupling_size_MHz": 0.183, "highest_NQR_line_MHz": 0.139}, "H6": {"Vzz_1e21_V_per_m2": 2.74, "asymmetry": 0.04, "isotope": "2H", "quadrupole_coupling_size_MHz": 0.189, "highest_NQR_line_MHz": 0.144}, "H7": {"Vzz_1e21_V_per_m2": 2.73, "asymmetry": 0.04, "isotope": "2H", "quadrupole_coupling_size_MHz": 0.189, "highest_NQR_line_MHz": 0.144}, "H8": {"Vzz_1e21_V_per_m2": 2.87, "asymmetry": 0.05, "isotope": "2H", "quadrupole_coupling_size_MHz": 0.198, "highest_NQR_line_MHz": 0.151}, "H9": {"Vzz_1e21_V_per_m2": 2.86, "asymmetry": 0.03, "isotope": "2H", "quadrupole_coupling_size_MHz": 0.198, "highest_NQR_line_MHz": 0.15}, "H10": {"Vzz_1e21_V_per_m2": 2.79, "asymmetry": 0.03, "isotope": "2H", "quadrupole_coupling_size_MHz": 0.193, "highest_NQR_line_MHz": 0.146}, "H11": {"Vzz_1e21_V_per_m2": 2.71, "asymmetry": 0.03, "isotope": "2H", "quadrupole_coupling_size_MHz": 0.187, "highest_NQR_line_MHz": 0.142}, "H12": {"Vzz_1e21_V_per_m2": 2.79, "asymmetry": 0.03, "isotope": "2H", "quadrupole_coupling_size_MHz": 0.193, "highest_NQR_line_MHz": 0.146}, "H13": {"Vzz_1e21_V_per_m2": 2.82, "asymmetry": 0.04, "isotope": "2H", "quadrupole_coupling_size_MHz": 0.195, "highest_NQR_line_MHz": 0.148}, "H14": {"Vzz_1e21_V_per_m2": 2.79, "asymmetry": 0.03, "isotope": "2H", "quadrupole_coupling_size_MHz": 0.193, "highest_NQR_line_MHz": 0.146}, "O": {"Vzz_1e21_V_per_m2": -17.8, "asymmetry": 0.25, "isotope": "17O", "quadrupole_coupling_size_MHz": 11.0, "highest_NQR_line_MHz": 3.27}, "Cl1": {"Vzz_1e21_V_per_m2": 37.3, "asymmetry": 0.02, "Vzz_axis": "towards a neighbouring C", "isotope": "35Cl", "quadrupole_coupling_size_MHz": 73.7, "highest_NQR_line_MHz": 36.9}, "Cl2": {"Vzz_1e21_V_per_m2": 37.4, "asymmetry": 0.02, "Vzz_axis": "towards a neighbouring C", "isotope": "35Cl", "quadrupole_coupling_size_MHz": 73.8, "highest_NQR_line_MHz": 36.9}}}, "ground_state": {"method": "r²SCAN+rVV10", "program": "dft", "energy_above_hull_meV_per_atom": 183, "magnetic_order": "none"}, "notes_on_the_results": {"notes": ["By Löwdin's projections, Cl1's p orbital along the axis of Vzz holds 1.26 electrons, and the two across it 1.95 each on average; Cl2's p orbital along the axis of Vzz holds 1.25 electrons, and the two across it 1.95 each on average. These counts move charge from anions to cations, so they compare only between sites with like neighbours, and to about 0.03 electron. In our tests such counts followed large changes of a gradient, but not always those of about 10%.", "The remaining notes are on the crystal's structure and ground state.", "Its volume ends 9% smaller and its cell's c ends 6% shorter than in the measured structure from which it began. The calculation leaves out thermal and zero-point expansion."]}, "run_times": {"this_property": ["r²SCAN+rVV10 single point with electric field gradients (56 atoms, 72 k-points): 20 s on 16 vCPUs (AMD EPYC).", "r²SCAN+rVV10 single point (56 atoms, 72 k-points): 29 s on 16 vCPUs (AMD EPYC).", "Together these used 13 vCPU-minutes."]}}